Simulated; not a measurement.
{"formula": "AgCuZnF6", "space_group": "P-31c", "property": "dielectric response", "method": {"name": "r²SCAN finite displacements for the vibrations and the Born charges, by forces and Berry phases, and HSE06 perturbation theory for the electronic permittivity, at 0 K, in its magnetic order", "program": "dft", "known_error": "In our tests of this method on magnetic insulators in which HSE06 gave a value, most of them with a U, the electronic permittivity was typically 5% from the measured one (12 crystals, whose mean errors reached 10%), and the static one typically 7% (15, many measured at room temperature, whose mean errors reached 21%)."}, "notes": ["Perturbation theory here doesn't take r²SCAN with spin, so the electronic permittivity is HSE06's, on the same structure.", "The indices and the reflectance, at normal incidence, hold well below the gap and above the vibrations, and the polarisability is by Clausius and Mossotti's relation. A single permittivity is a mean over directions, and the single index and the reflectance follow from the mean electronic permittivity. The principal indices are listed lowest first, and the birefringence is their spread.", "Tensors have x along a and y in the plane of a and b, and a Born tensor is that of the atom at its site's listed position, with a row for each direction of the field.", "The listed frequencies are harmonic, at Γ and transverse, with each degenerate set given once. Stability away from Γ wasn't calculated.", "The remaining notes are on the crystal's structure and ground state.", "r²SCAN can choose the wrong magnetic order, or give one to a crystal that really has none."], "caution": "Some of these results are doubtful; see the notes after them.", "values": {"static_permittivity": 12.2, "electronic_permittivity": 5.99, "ionic_permittivity": 6.23, "refractive_index": 2.45, "principal_refractive_indices": [2.385, 2.385, 2.565], "birefringence": 0.18, "reflectance_below_the_gap": 0.176, "electronic_polarisability_Å3_per_formula_unit": 17.3, "static_permittivity_tensor": [[12.2, 0, 0], [0, 12.2, 0], [0, 0, 12.2]], "electronic_permittivity_tensor": [[5.69, 0, 0], [0, 5.69, 0], [0, 0, 6.58]], "born_charges_e": [{"site": "Ag", "mean": 1.19, "tensor": [[1.33, -1.38, 0], [1.38, 1.33, 0], [0, 0, 0.92]]}, {"site": "Cu", "mean": 2.37, "tensor": [[2.71, 0, 0], [0, 2.71, 0], [0, 0, 1.67]]}, {"site": "Zn", "mean": 2.34, "tensor": [[3.02, 0, 0], [0, 3.02, 0], [0, 0, 0.98]]}, {"site": "F", "mean": -0.98, "tensor": [[-1.43, -0.56, -0.1], [-1.16, -0.92, -0.11], [-0.96, -0.42, -0.59]]}], "infrared_active_frequencies_cm-1": [90, 95, 119, 134, 135, 201, 219, 249, 259, 319, 322, 360, 445, 459], "permittivity_that_each_adds": [0.41, 1.45, 1.31, 0.06, 0.28, 0.48, 0.03, 0.02, 0.31, 0.08, 0.03, 1.29, 0.26, 0.22], "other_optical_frequencies_cm-1": [48, 83, 122, 123, 138, 205, 206, 212, 216, 231, 253, 289, 326, 357, 401, 403, 417, 419, 441, 459], "highest_polar_longitudinal_frequency_cm-1": 486}, "structure": {"cell": {"a": 5.212, "c": 9.855}, "sites": [["Ag", "2b", 0, 0, 0], ["Cu", "2c", "1/3", "2/3", 0.25], ["Zn", "2d", "2/3", "1/3", 0.25], ["F", "12i", 0.0158, 0.3693, 0.1423]], "relaxed_in": "r²SCAN", "starting_structure": "a calculated one from the Alexandria database"}, "ground_state": {"method": "r²SCAN", "program": "dft", "energy_above_hull_meV_per_atom": 17, "magnetic_order": "antiferromagnetic"}, "notes_on_the_results": {"notes": ["Those differ slightly, which adds to the error of any difference between the runs, and can by itself fail a check.", "Of the 6.23 that the ions add to the mean permittivity, 1.45 comes from the vibration at 95 cm⁻¹ (kinetic energy 51% F, 28% Ag and 13% Cu), 1.31 from that at 119 cm⁻¹ (60% Ag and 28% F) and 1.29 from that at 360 cm⁻¹ (74% F, 16% Cu and 10% Zn). The lowest vibration that adds 0.1 or more is at 90 cm⁻¹ (91% Ag), and adds 0.41. The polar vibrations' mean frequency, weighted by what each adds and taken over inverse squares, is 133 cm⁻¹.", "The lowest optical vibration's kinetic energy is 49% F, 27% Zn and 24% Cu, and the highest one's 76% F and 22% Cu.", "Where the gap without exact exchange is narrow or closed, as it is here, HSE06's electronic permittivity can be far off.", "The structure's symmetry forbids piezoelectricity.", "For comparison, the crystal was relaxed again and calculated wholly in PBEsol, with a U of 7 eV on Cu. Its volume there is 0.4% smaller, and its space group is Cc. Its gap on the k-mesh is then 0.46 eV. That gives a mean electronic permittivity of 5.09 and a static one of 8.82, with the lowest vibration at 64 cm⁻¹. That relaxation, and any run in PBEsol with phonons or Berry phases, count in this record's times, but not in its values.", "The remaining notes are on the crystal's structure and ground state.", "Without a U, the gap in r²SCAN of a compound with moments on an open d shell can be several times too narrow."]}, "run_times": {"this_property": ["r²SCAN finite-difference Γ-point phonons with their ground state (18 atoms, 196 k-points, spin-polarised): 9.9 min on 16 vCPUs (Intel Xeon).", "r²SCAN single point with Berry-phase polarisation, 10 runs (18 atoms, 196 k-points, spin-polarised): 23 to 92 s each on 16 vCPUs (Intel Xeon), summing to 11 min.", "HSE06 single point (18 atoms, 48 k-points, spin-polarised): 63 s on 16 vCPUs (AMD EPYC).", "HSE06 DFPT permittivity and Born charges with their ground state (18 atoms, 48 k-points, further k-points of its own for the field's response, spin-polarised): 6.7 min on 32 vCPUs (Intel Xeon).", "PBEsol+U single point (18 atoms, 48 k-points, spin-polarised): 26 s on 4 vCPUs (AMD EPYC).", "PBEsol+U search for the lowest filling of the orbitals, 3 runs (18 atoms, 12 k-points, spin-polarised, light settings): 21 s to 3.1 min each on 4 vCPUs (AMD EPYC), summing to 3.9 min.", "PBEsol+U single point, 9 runs (18 atoms, spin-polarised): from 17 s (24 k-points, light settings) to 99 s (48 k-points) on 4 vCPUs (AMD EPYC), summing to 7.0 min.", "PBEsol+U single point, 2 runs (18 atoms, spin-polarised): 43 s (180 k-points) and 48 s (192 k-points) on 16 vCPUs (AMD EPYC).", "PBEsol+U relaxation, 3 runs (18 atoms, spin-polarised): from 30 s (108 k-points, 2 steps) to 2.1 min (196 k-points, 11 steps) on 16 vCPUs (AMD EPYC), summing to 3.2 min.", "PBEsol+U single point with band energies, 2 runs (18 atoms, 180 k-points, spin-polarised): 51 s (bands at 110 k-points) and 76 s (bands at 288 k-points) on 16 vCPUs (AMD EPYC).", "PBEsol+U DFPT Γ-point phonons, permittivity and Born charges with their ground state (18 atoms, 180 k-points, further k-points of its own for the field's response, spin-polarised): 10 min on 16 vCPUs (AMD EPYC).", "Together these used 15 vCPU-hours."]}}